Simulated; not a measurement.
{"material": "amorphous Al₅₆Si₄₄ oxide", "family": "silicate, aluminate and oxynitride glasses", "design": {"Al": 56, "Mg": 0, "Sr": 0, "La": 0, "Y": 0, "Sc": 0, "Ta": 0, "Ti": 0, "nitrogen": 0}, "nominal_atomic_percent": {"Al": 20.59, "Si": 16.18, "O": 63.23}, "method": "A learned potential (a NEP fitted to r²SCAN) cooled 16 melts of about 398 atoms from 3640 K at 7 K/ps in LAMMPS. Anions were kept from pairing in the melts, and any percentage of N in the name is of the anions. The densities and neighbours are the potential's, at 300 K, over the 16 that stayed amorphous. The mean coordination counts the anions around a cation, which lie within 2.4 Å of Al and 2.1 Å of Si. The neighbours are counted in the same way. The rest are means over small cells, which the potential quenched faster. r²SCAN in the DFT code relaxed the atoms without spin, in a cell whose volume the potential had set, and HSE06 was run on the result. A gap lies between a cell's highest filled and lowest empty levels at Γ, so tail and defect states count. The formation energy is from the elements' crystals and O₂ and N₂ molecules, with no correction. The quench is many orders of magnitude faster than any real melt's, and the glass has no hydrogen or pores, so a deposited film may be denser or lighter. This composition may crystallise or unmix when it is really melted.", "check_against_measurements": {"summary": "This method's density was compared with 56 measurements on bulk silicate, aluminate and oxynitride glasses, of which 23 were new after the potential's last refit. It was 4% low on average and 11% low at worst, in the only glass with Ta, and a change between two glasses was off by 3.7% (root mean square). Only one glass had Ti, and every one with nitrogen also had Mg, Sr, Sc, Y or La. The number density is the same quantity over the known mean mass, so it has the same errors. No deposited film was compared, and nor was any gap, formation energy or coordination number.", "properties": {"density": {"bar": "met", "least_change_taken_as_resolved": "8%"}, "number density": {"bar": "met", "least_change_taken_as_resolved": "8%"}}}, "density_g_per_cm3": {"mean": 2.541, "standard_error": 0.012}, "atoms_per_nm3": {"mean": 75.696, "standard_error": 0.352}, "mean_coordination": {"mean": 4.183, "standard_error": 0.009}, "formation_energy_ev_per_atom": {"mean": -2.999, "standard_error": 0.003}, "r2scan_gap_ev": {"mean": 4.585, "standard_error": 0.095}, "hse06_gap_ev": {"mean": 5.693, "standard_error": 0.098}, "each_glass_density_g_per_cm3": [2.551, 2.518, 2.517, 2.588, 2.511, 2.585, 2.507, 2.6, 2.496, 2.465, 2.633, 2.553, 2.552, 2.528, 2.58, 2.474], "neighbours": {"Al": {"O": {"number": 4.321, "distance_angstrom": 1.814}}, "Si": {"O": {"number": 4.008, "distance_angstrom": 1.632}}}, "small_cells": {"asked": 6, "relaxed": 6, "with_hse06": 6, "whose_relaxation_ended_early": 0, "with_crystalline_order": 0}, "run_times": ["a learned potential's quench at 7 K/ps in LAMMPS, 4 melts to a run, 4 runs (397 to 400 atoms): 3,171 to 3,576 s each on 4 vCPUs (AMD EPYC).", "a learned potential's quench of 6 small cells in LAMMPS (79 atoms): 271 s on 4 vCPUs (Intel Xeon).", "r²SCAN relaxation, 6 runs (76 to 79 atoms): 15 to 21 s each on 16 vCPUs (AMD EPYC).", "r²SCAN single point, 6 runs (76 to 79 atoms): 4 to 7 s each on 16 vCPUs (AMD EPYC, Intel Xeon).", "HSE06 single point, 6 runs (76 to 79 atoms): 11 to 58 s each on 16 vCPUs (AMD EPYC, Intel Xeon)."]}